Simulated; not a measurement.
{"formula": "Ca3Au4In2", "space_group": "C2/m", "property": "plasma frequency and Fermi velocity", "method": {"name": "r²SCAN", "program": "The DFT code and BoltzTraP2 26.3.1", "known_error": "In our tests on 28 metals, its plasma frequencies missed the measured ones by 13% in the median and were mostly too high, most of all in the magnets Fe and FeSn, at 1.7 and 2.6 times the measured."}, "notes": ["BoltzTraP2 interpolated the bands from 16565 irreducible k-points. The sums over the Fermi surface are at 300 K, without spin–orbit coupling. The plasma frequency is Drude's, unscreened. All electrons are taken to have one mean free path λ, which isn't calculated. Correlations that make electrons heavier are left out."], "structure": {"cell": {"a": 11.442, "b": 4.622, "c": 9.031, "beta": 116.25}, "sites": [["Ca", "2a", 0, 0, 0], ["Ca", "4i", 0.3622, 0, 0.3044], ["Au", "4i", 0.0764, 0, 0.4135], ["Au", "4i", 0.2779, 0, 0.9324], ["In", "4i", 0.3418, 0, 0.6729]], "relaxed_in": "r²SCAN", "starting_structure": "a calculated one from the Alexandria database"}, "values": {"plasma_frequency_eV": 4.21, "rms_fermi_velocity_1e5_m_per_s": 5.55, "resistivity_times_mean_free_path_1e-16_ohm_m2": 17.3, "lowest_plasma_frequency_eV": 3.0, "highest_plasma_frequency_eV": 5.27, "resistivity_times_mean_free_path_along_best_axis_1e-16_ohm_m2": 11.2, "resistivity_times_mean_free_path_along_worst_axis_1e-16_ohm_m2": 31.5}, "ground_state": {"method": "r²SCAN", "program": "dft", "energy_above_hull_meV_per_atom": 23, "magnetic_order": "none"}, "notes_on_the_results": {"notes": ["The plasma frequency is 5.27 eV along b, 4.06 at 3° from [10−1] and 3.00 at 12° from [101], with a root mean square of 4.21. On their own k-mesh, these sums have 0.52 states per eV and atom at the Fermi level.", "The resistivity times λ is 11.2 × 10⁻¹⁶ Ω m² along b, 19.0 at 4° from [10−1] and 31.5 at 19° from [101], with a harmonic mean of 17.3."]}, "run_times": {"this_property": ["r²SCAN single point with band energies, 28 runs (9 atoms, 240 k-points): from 12 s (bands at 112 k-points) to 42 s (bands at 1,275 k-points) on 16 vCPUs (AMD EPYC), summing to 14 min.", "BoltzTraP2, band interpolation and Boltzmann transport, 4 runs (9 atoms, 6 bands): from 6 s (112 irreducible k-points) to 22 s (2,017 irreducible k-points) on 4 vCPUs (AMD EPYC), summing to 48 s.", "BoltzTraP2, band interpolation and Boltzmann transport, 2 runs (9 atoms, 6 bands): 3.3 min (5,911 irreducible k-points) and 18 min (16,565 irreducible k-points) on 32 vCPUs.", "Together these used 15 vCPU-hours."]}}